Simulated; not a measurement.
{"formula": "Y12Ni6Sn", "space_group": "Im-3", "property": "a calculation that gave no result", "of": {"calculation": "magnetocrystalline anisotropy", "settings": {"functional": "r2SCAN", "self-consistent": false}}, "method": {"name": "magnetocrystalline anisotropy, for the crystal as relaxed in r²SCAN", "program": "dft"}, "caution": "The crystal's structure or ground state is in some doubt; see the notes after the results.", "structure": {"cell": {"a": 9.735}, "sites": [["Y", "24g", 0, 0.189, 0.3045], ["Ni", "12e", 0.1203, 0, 0.5], ["Sn", "2a", 0, 0, 0]], "relaxed_in": "r²SCAN", "starting_structure": "a calculated one from the Materials Cloud three-dimensional crystals database, as copied in the data set Massive Atomic Diversity"}, "ground_state": {"method": "r²SCAN", "program": "dft", "energy_above_hull_meV_per_atom": 0, "magnetic_order": "ferromagnetic"}, "notes_on_the_results": {"notes": ["No orbital moments are given, since the spins' response to spin–orbit coupling could not be solved. By its cubic symmetry the crystal has no anisotropy of second order.", "The remaining notes are on the crystal's structure and ground state.", "DFT often gives a metal weak moments that the real one lacks, so this one's may not be real."]}, "run_times": {"this_calculation": ["r²SCAN single point with force-theorem magnetic anisotropy, stopped by an error (19 atoms, 5×5×5 k-mesh, spin-polarised): 58 s on 16 vCPUs (AMD EPYC)."]}}